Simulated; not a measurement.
{"formula": "Nb3Pd2", "space_group": "I4/mmm", "property": "plasma frequency and Fermi velocity", "method": {"name": "r²SCAN", "program": "The DFT code and BoltzTraP2 26.3.1", "known_error": "In our tests on 28 metals, its plasma frequencies missed the measured ones by 13% in the median and were mostly too high, most of all in the magnets Fe and FeSn, at 1.7 and 2.6 times the measured."}, "notes": ["BoltzTraP2 interpolated the bands from 572 irreducible k-points. The sums over the Fermi surface are at 300 K, without spin–orbit coupling. The plasma frequency is Drude's, unscreened. All electrons are taken to have one mean free path λ, which isn't calculated. Correlations that make electrons heavier are left out."], "structure": {"cell": {"a": 2.793, "c": 21.185}, "sites": [["Nb", "2a", 0, 0, 0], ["Nb", "4e", 0, 0, 0.1954], ["Pd", "4e", 0, 0, 0.4036]], "relaxed_in": "r²SCAN", "starting_structure": "a calculated one from the Alexandria database"}, "values": {"plasma_frequency_eV": 5.74, "rms_fermi_velocity_1e5_m_per_s": 5.12, "resistivity_times_mean_free_path_1e-16_ohm_m2": 8.24, "lowest_plasma_frequency_eV": 5.06, "highest_plasma_frequency_eV": 6.05, "resistivity_times_mean_free_path_along_best_axis_1e-16_ohm_m2": 7.03, "resistivity_times_mean_free_path_along_worst_axis_1e-16_ohm_m2": 12.6}, "ground_state": {"method": "r²SCAN", "program": "dft", "energy_above_hull_meV_per_atom": 24, "magnetic_order": "none"}, "notes_on_the_results": {"notes": ["The plasma frequency is 6.05 eV in the ab plane and 5.06 along c, with a root mean square of 5.74.", "The resistivity times λ is 7.03 × 10⁻¹⁶ Ω m² in the ab plane and 12.6 along c, with a harmonic mean of 8.24."]}, "run_times": {"this_property": ["r²SCAN single point with band energies, 4 runs (5 atoms, 512 k-points): from 10 s (bands at 119 k-points) to 14 s (bands at 245 k-points) on 4 vCPUs (AMD EPYC), summing to 47 s.", "r²SCAN single point with band energies (5 atoms, 512 k-points, bands at 572 k-points): 8 s on 16 vCPUs (AMD EPYC).", "BoltzTraP2, band interpolation and Boltzmann transport, 3 runs (5 atoms, 6 bands): from 10 s (119 irreducible k-points) to 13 s (245 irreducible k-points) on 4 vCPUs (Intel Xeon), summing to 35 s.", "Together these used 7.6 vCPU-minutes."]}}